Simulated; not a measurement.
{"formula": "In4GeS4", "space_group": "Pa-3", "property": "relaxed structure and formation energy", "method": {"name": "r²SCAN", "program": "dft", "known_error": "On compounds other than oxides and halides in our tests, it missed measured formation enthalpies by 0.06 eV per atom and volumes by 1.6% on average. Its competing phases and elements may have used one too. Put on one zero, their energies agreed within 0.13 meV per atom in nine of ten, but about one magnetic run in fifty ended in another state."}, "notes": ["A learned potential took the relaxation's first steps, and DFT finished it. No distortion of lower symmetry was looked for, except any that an order of spins or orbitals brings, so the crystal may be unstable against one.", "The hull is built from a list of measured and predicted phases of these elements, in the same method. Most of those were relaxed by a learned potential and then loosely by DFT, which in a few left the potential's cell as it was.", "A label such as In1 counts that element's sites, in the structure's order.", "Our list of phases has no other structure of this formula, so none was compared.", "The gap in r²SCAN is typically 20 to 30% too narrow, by our tests."], "values": {"formation_energy_eV_per_atom": -0.644, "energy_above_hull_meV_per_atom": 0, "cohesive_energy_eV_per_atom": 3.45, "band_gap_eV": 1.62, "gap_is_direct": true, "least_direct_gap_eV": 1.62, "density_g_per_cm3": 4.71, "volume_Å3_per_atom": 25.87, "magnetic_order": "none", "dimensions_of_bonding": 3, "is_polar": false, "nearest_neighbours_Å": {"In–S": 2.49, "In–Ge": 2.62}, "neighbours": {"In1": "3 S at 2.56 Å and 1 Ge at 2.62 Å [InS₃Ge tetrahedron, angles 100 to 118°]", "In2": "3 S (1 at 2.49, 1 at 2.53 and 1 at 2.55 Å) and 1 Ge at 2.63 Å [InS₃Ge, with angles of 94 to 125°]", "Ge": "4 In (1 at 2.62 and 3 at 2.63 Å) [tetrahedron, angles 106 to 113°]", "S1": "3 In at 2.49 Å", "S2": "3 In (1 at 2.53, 1 at 2.55 and 1 at 2.56 Å)"}, "shortest_distances_of_other_pairs_Å": {"In–In": 3.81}, "lowest_mixture_of_other_formulas": [{"formula": "InS", "space_group": "P6_3/mmc", "share_of_atoms": 0.889, "formation_energy_eV_per_atom": -0.707, "structure_is_by_analogy": true}, {"formula": "Ge", "share_of_atoms": 0.111}], "energy_above_that_mixture_meV_per_atom": -16}, "measured": ["Measured at an unlisted temperature: a = 12.123 Å (Zeitschrift für Kristallographie 208, 378, 1993; COD 8104083). The relaxed volume is 4.5% larger. In the measured cell, the relaxed fractional coordinates put every atom within 0.09 Å of its measured place.", "Measured: volume 24.75 Å³/atom (diffraction)."], "structure": {"cell": {"a": 12.304}, "sites": [["In", "8c", 0.2237, 0.2237, 0.2237], ["In", "24d", 0.0355, 0.5603, 0.7256], ["Ge", "8c", 0.1009, 0.1009, 0.1009], ["S", "8c", 0.4234, 0.4234, 0.4234], ["S", "24d", 0.0771, 0.7464, 0.1691]], "relaxed_in": "r²SCAN", "before_relaxation": {"source": "a measured one from the Crystallography Open Database", "space_group": "Pa-3", "cell": {"a": 12.123}, "sites": [["In", "8c", 0.2246, 0.2246, 0.2246], ["In", "24d", 0.0332, 0.5598, 0.7271], ["Ge", "8c", 0.1007, 0.1007, 0.1007], ["S", "8c", 0.4255, 0.4255, 0.4255], ["S", "24d", 0.0727, 0.7433, 0.1735]]}}, "notes_on_the_results": {"notes": ["Through its 3 S, each In shares corners with 6 In (In–S–In 97 to 111°). That count leaves out Ge.", "The formation energy is relative to tetragonal In, diamond Ge and orthorhombic S₈.", "The InS in the mixture lies 5 meV per atom below a measured form, which is in space group Pnnm (COD 1540925).", "The relaxed crystal is itself among the listed phases, one from the Materials Project, and the Materials Project or the COD lists a sample in its space group.", "No moments survive from a start with parallel spins.", "The band gap is direct, at Γ."]}, "run_times": {"relaxation_and_ground_state": ["The learned potential PET-MAD, first guess at the structure, which DFT may not use (72 atoms): 13 s on 4 vCPUs (Intel Xeon).", "r²SCAN single point, 2 runs (72 atoms): 14 s (3×3×3 k-mesh) and 39 s (2×2×2 k-mesh, spin-polarised) on 16 vCPUs (AMD EPYC).", "r²SCAN relaxation (72 atoms, 2×2×2 k-mesh, 5 steps): 31 s on 16 vCPUs (AMD EPYC).", "r²SCAN single point with band energies, 2 runs (72 atoms, 2×2×2 k-mesh): 23 s (bands at 6 k-points) and 23 s (bands at 2 k-points) on 16 vCPUs (AMD EPYC).", "Together these used 36 vCPU-minutes."]}}